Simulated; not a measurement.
{"fragment": "CHNH2", "formula": "CH3N", "face": "NiSi(111)", "about": "Part of a network of reactions for the thermal atomic layer deposition of NiSi on itself. The slab was cut from the crystal at rev-vdW-DF2's lattice (a = 5.156, b = 3.364, c = 5.600 Å), and is 8.2 Å thick, with its lowest 57% of atoms held and Ni and Si outermost. In rev-vdW-DF2 it had the lowest surface energy, by only 1 to 3%, of 39 endings of 9 low-index faces that aren't polar, each in its smallest cell, at chemical potentials midway between those of the film's equilibria with its two neighbouring solids. In rev-vdW-DF2's tests of this slab with Cl, CO and an adatom, a finer k-mesh than the energies' moved an energy of adsorption by up to 0.01 eV (0.8%), a wider cell (where the site was the same) by 0.009 eV (0.7%), and more held layers by 0.03 eV (2.3%), where the percentages are of those energies' mean size.", "method": "Plane-wave PAW DFT. rev-vdW-DF2 made the structures and vibrations, from starts that learned potentials proposed, and r²SCAN+rVV10, optB88-vdW and RPBE are single points on those structures. optB88-vdW is close kin to rev-vdW-DF2, so their agreement shows little, and RPBE has no dispersion, so it binds large fragments too weakly. A star marks what is adsorbed. Each fragment is alone in its cell on a clean face, where a film that grows is crowded and rough. Energies are electronic, with no zero-point energy unless they say so. The slab is Ni42Si48, with its lowest 51 atoms held, in a cell of 1.16 nm² by 22.5 Å, with a dipole correction. Its k-mesh is 2×2 shifted for structures and 3×3 shifted for energies, which are extrapolated from a Gaussian smearing of 0.2 eV. Each energy had a search for lower electronic states. rev-vdW-DF2's also tested for a magnet, and the other methods have spin only where it found one. Free molecules and solids were relaxed in rev-vdW-DF2 too, in cells and meshes of their own, and each method has one cutoff for them and the slab. Atoms count as bonded within 1.22 times the sum of their covalent radii plus 0.1 Å, and hollows of different stacking aren't told apart. Wavenumbers are with the slab held still, so by the reduced mass the stretch of a bond to one of its atoms is too low, by up to about half where that atom is much the lighter.", "search": "The learned potential PET-MAD relaxed 40 starts, which were made by docking it at random sites. It then tried 16 changes to the lowest. Another learned potential relaxed 96 more starts. DFT relaxed 2 of the proposed structures.", "known_errors": ["Against 9 binding energies of H, O and small molecules on Ru, Rh and Ir, derived from measurements, the mean absolute error was 0.33 eV (29% of the mean size) in rev-vdW-DF2, 0.49 (43%) in r²SCAN+rVV10, 0.33 (29%) in optB88-vdW and 0.29 (25%) in RPBE. In rev-vdW-DF2, all of them were too strong. RPBE's error is mostly that of NH₃ and two alkanes, which it binds too weakly or not at all. In rev-vdW-DF2, 7 differences between them of over 0.2 eV (0.61 on average) were 25% off, and 100% had the right sign. So rev-vdW-DF2 missed our pass mark (0.2 eV and 25%, with differences under 50% off and 85% right in sign). Trends between faces are barely tested. No measured case had a halogen, a precursor or a large ligand, or was on Mo or a compound.", "A random 75 early fragments were searched again, about three times as hard and from another seed. In rev-vdW-DF2 that found a state over 0.1 eV lower (3% of a mean formation energy) in 6 of them, by at most 0.8 eV. The larger ones among them had had about 50 to 65 starts on PET-MAD, where later ones have 112."], "formation_energy_eV": {"reaction": "CH4(g) + NH3(g) → CHNH2* + 2 H2(g)", "rev-vdW-DF2": 0.41, "r²SCAN+rVV10": 0.34, "optB88-vdW": 0.44, "RPBE": 1.21, "range": "0.87 eV, 145% of their mean size (0.10 eV without RPBE)", "signs": "agree"}, "in_rev-vdW-DF2": {"bonded": "C to 2 Si; N to 1 Si", "bonds_to_the_slab_Å": {"C1–Si(s)": [1.93, 1.97], "N3–Si(s)": [2.0]}, "own_bonds_Å": {"C1–H2": 1.1, "C1–N3": 1.52, "N3–H4": 1.03, "N3–H5": 1.03}, "bader_charge_e": -1.31, "bader_charges_e": {"C1": -0.95, "H2": 0.04, "N3": -1.18, "H4": 0.39, "H5": 0.39}, "work_function_eV": {"clean": 4.92, "with_it": 4.07}, "largest_move_of_a_slab_atom_Å": 0.22, "wavenumbers_cm-1": "204 266 404 471 582 694 850 855 1043 1135 1220 1534 2973 3259 3341", "poses_and_their_eV_above_it_on_the_structures_mesh": [["C to 2 Si; N to 1 Si", 0.0], ["C to 2 Si; N to 1 Si", 0.2]], "structure_Å": "C1 0.00 0.00 1.06; H2 -0.57 -0.35 1.94; N3 1.10 0.95 1.50; H4 1.71 0.51 2.20; H5 0.69 1.80 1.92; Si(s) -1.06 0.84 -0.32; Si(s) 0.75 -1.32 -0.19; Si(s) 2.18 1.40 -0.12"}, "run_times": ["a search for a fragment's poses with the learned potential PET-MAD (95 atoms): 216 s on 16 vCPUs (AMD EPYC).", "relaxations with a learned potential, and not DFT (95 atoms): 15 s on one shared H100.", "rev-vdW-DF2 relaxation of a slab, 3 runs (90 to 95 atoms): 40 to 102 s each on 16 vCPUs (AMD EPYC).", "rev-vdW-DF2 single point on a slab, with a search for lower electronic states, 3 runs (90 to 95 atoms): 17 to 414 s each on 16 vCPUs (AMD EPYC).", "r²SCAN+rVV10 single point on a slab, with a search for lower electronic states, 2 runs (90 to 95 atoms): 106 to 170 s each on 16 vCPUs (AMD EPYC).", "optB88-vdW single point on a slab, with a search for lower electronic states, 2 runs (90 to 95 atoms): 37 to 73 s each on 16 vCPUs (AMD EPYC).", "RPBE single point on a slab, with a search for lower electronic states, 2 runs (90 to 95 atoms): 27 to 44 s each on 16 vCPUs (AMD EPYC).", "rev-vdW-DF2 force constants of an adsorbate by finite differences in the DFT code (95 atoms): 679 s on 16 vCPUs (AMD EPYC)."]}